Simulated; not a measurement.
{"formula": "InGaIrO6", "space_group": "P-31c", "property": "magnetic ground state among collinear orders", "method": {"name": "r²SCAN", "program": "dft", "known_error": "On insulators without a U in our tests, it told rightly whether a magnet has a net moment or is an antiferromagnet in 124 of 135, missed measured ordered moments by 0.4 μB on average, and gave an order to 9 of 22 that really have none. Its competing phases and elements may have used any of our builds. Put on one zero, their energies agreed within 0.13 meV per atom in nine of ten, but about one magnetic run in fifty ended in another state."}, "notes": ["The moments are spins alone, and a site's is that within a sphere whose radius is about 0.4 of its atom's shortest bond. That holds only a third to three quarters of a 4d or 5d ion's spin.", "The values with spin–orbit coupling rest on a further run, with no atom moved and the spins started along c. All the others leave it out.", "The magnetic orders were compared without spin–orbit coupling, which is strong on Ir, and can change which is lowest."], "caution": "Some of these results are doubtful; see the notes after them.", "structure": {"cell": {"a": 5.084, "c": 9.082}, "sites": [["In", "2b", 0, 0, 0], ["Ga", "2c", "1/3", "2/3", 0.25], ["Ir", "2d", "2/3", "1/3", 0.25], ["O", "12i", 0.0061, 0.359, 0.6349]], "relaxed_in": "r²SCAN", "starting_structure": "a calculated one from the Alexandria database"}, "values": {"magnetic_order": "antiferromagnetic", "net_moment_μB_per_formula_unit": 0.0, "site_moments_μB": {"Ir": [1.03, -1.03], "O": [0.15, -0.15]}, "with_spin_orbit": {"sizes_of_spin_moments_μB": {"Ir": 0.95, "O": 0.14}}, "without_it_on_the_same_k_points": {"sizes_of_spin_moments_μB": {"Ir": 1.03, "O": 0.15}}, "list_of_orders": [{"order": "the ground state's order (spins opposed in 2/3 of the Ir–Ir pairs at 5.08 Å and 2/3 at 5.42 Å)", "energy_meV_per_magnetic_atom": -103}, {"order": "spins opposed in 2/3 of the Ir–Ir pairs at 5.08 Å and half at 5.42 Å", "energy_meV_per_magnetic_atom": -99}, {"order": "spins opposed in 2/3 of the Ir–Ir pairs at 5.08 Å and 1/3 at 5.42 Å", "energy_meV_per_magnetic_atom": -95}, {"order": "spins opposed in none of the Ir–Ir pairs at 5.08 Å and all at 5.42 Å", "energy_meV_per_magnetic_atom": -26}, {"order": "parallel spins", "energy_meV_per_magnetic_atom": 0}]}, "ground_state": {"method": "r²SCAN", "program": "dft", "energy_above_hull_meV_per_atom": 49}, "notes_on_the_results": {"notes": ["By their coarse meshes of k-points, the list's energies can be several meV off.", "The magnetic order is undecided, since the states that were compared may fill their orbitals differently. The values are for the one that ends lowest. Spins are opposed in 2/3 of the Ir–Ir pairs at 5.08 Å and in 2/3 at 5.41 Å. The spins form alternating (110) layers, 2.5 Å apart.", "This is the lowest state found from seven collinear starts. The list's distances and energies, per Ir, are from rougher runs with fewer k-points, on the structure relaxed from parallel spins. With the two compared states relaxed and with the full k-points, this state lies 104 meV per Ir below parallel spins. The list leaves out further states, from −13.7 up. In the list, the state at 0 is a metal.", "This order drops a symmetry axis through the Ir ions, whose partly filled d level can then take a filling of its orbitals that parallel spins may have missed. So its difference from parallel spins may not be a coupling of the spins, and the order is in doubt.", "Without a U, the gap in r²SCAN of a compound with moments on an open d shell can be several times too narrow."]}}